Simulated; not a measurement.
{"formula": "Ga2TeSeS", "space_group": "Cc", "property": "lattice thermal conductivity", "of": {"temperature_K": 300}, "method": {"name": "the phonons' Boltzmann equation with three-phonon, four-phonon and isotope scattering, and wave-like tunnelling between branches, on forces from r²SCAN+rVV10", "program": "The DFT code, phono3py 4.13 and FourPhonon 1.3, with our own scripts for the force constants", "known_error": "In our test of r²SCAN near 300 K on 44 crystals that are bonded in three dimensions, it lay typically 13% above single crystals' measured values and 50% above polycrystals', and one in ten was off by a factor of 2."}, "notes": ["Te and Se are ordered here on sites with like surroundings, over which a real sample may mix them at random. The conductivity is the ordered model's. Scattering by disorder is left out, so the disordered alloy's may be several times lower, above all where it mixes unlike masses.", "The conductivity is a mean over directions, for the perfect lattice as it is at 0 K, whether or not that survives to this temperature.", "The force constants were fitted to the forces in 142 randomly displaced supercells, with Born charges found by perturbation theory with r²SCAN.", "The strongest bonds set the cubic forces' share, which says little of a loosely held atom.", "The carriers' medians are weighted by the heat that each mode carries, and that of the free path needn't be the product of the other two. These medians follow whichever modes still carry the heat, so more scattering can raise them.", "Branches are counted from the lowest at each wavevector.", "The phonons' mesh has 990 wavevectors, and a listed mode's share of the heat is that of all its equivalent wavevectors together. The modes nearest Γ also stand for the longer waves that the mesh misses, so their shares, and those of the lowest frequencies, depend on the mesh.", "Tunnelling between branches is in the conductivity, and is left out of the shares of the heat and of the medians.", "The grains' walls are taken to scatter every phonon. The values by axis within one grain include tunnelling.", "An element's sites are numbered in the order in which the structure lists them.", "Wavevectors q are in the reciprocal axes of the conventional cell.", "The values leave out spin–orbit coupling.", "The remaining notes are on the crystal's structure and ground state.", "The gap in r²SCAN+rVV10 is typically 20 to 30% too narrow, by our tests."], "values": {"conductivity_W_per_m_K": 4.4, "conductivity_by_axis_W_per_m_K": {"a": 4.4, "b": 3.6, "c": 6.0}, "principal_conductivities_W_per_m_K": [3.6, 3.7, 6.0], "isotopically_pure_conductivity_W_per_m_K": 4.5, "conductivity_in_100_nm_grains_W_per_m_K": 2.5, "conductivity_by_axis_within_one_100_nm_grain_W_per_m_K": {"a": 2.5, "b": 2.0, "c": 3.3}, "frequency_below_which_heat_is_carried_in_100_nm_grains_cm-1": {"50%": 45, "90%": 87}, "percent_of_heat_by_the_lowest_three_branches_in_100_nm_grains": 66, "lattice_thermal_diffusivity_mm2_per_s": 3.0, "isochoric_heat_capacity_MJ_per_m3_K": 1.47, "heat_carriers": {"median_free_path_nm": 68, "median_speed_km_per_s": 1.8, "median_lifetime_ps": 33, "percent_of_heat_capacity_that_carries_half_the_heat": 1.1}, "frequency_below_which_heat_is_carried_cm-1": {"50%": 36, "90%": 72}, "percent_of_heat_by_frequency_cm-1": {"0 to 10": 3, "10 to 20": 16, "20 to 30": 22, "30 to 40": 18, "40 to 50": 14, "50 to 60": 10, "60 to 70": 6, "70 to 80": 3, "80 to 90": 3, "90 to 100": 1, "over 100": 4}, "percent_of_heat_by_branch": {"1": 25, "2": 28, "3": 26, "4": 6, "5": 5, "6": 2, "7 to 30": 9}, "modes_that_carry_the_most_heat": [{"branch": 3, "at": "q = (0, 1/11, 1/9)", "equivalent_wavevectors": 4, "frequency_cm-1": 27, "speed_km_per_s": 3.8, "lifetime_ps": 65, "percent_of_heat": 2.1}, {"branch": 3, "at": "q = (1/5, 0, −1/9)", "equivalent_wavevectors": 2, "frequency_cm-1": 22, "speed_km_per_s": 3.5, "lifetime_ps": 110, "percent_of_heat": 1.9}, {"branch": 3, "at": "q = (1/5, 1/11, −1/9)", "equivalent_wavevectors": 4, "frequency_cm-1": 26, "speed_km_per_s": 3.4, "lifetime_ps": 70, "percent_of_heat": 1.9}, {"branch": 3, "at": "q = (0, 1/11, 0)", "equivalent_wavevectors": 2, "frequency_cm-1": 14, "speed_km_per_s": 3.2, "lifetime_ps": 160, "percent_of_heat": 1.7}, {"branch": 1, "at": "q = (0, 0, 1/9)", "equivalent_wavevectors": 2, "frequency_cm-1": 11, "speed_km_per_s": 1.9, "lifetime_ps": 320, "percent_of_heat": 1.6}, {"branch": 2, "at": "q = (0, 1/11, 0)", "equivalent_wavevectors": 2, "frequency_cm-1": 9, "speed_km_per_s": 2.1, "lifetime_ps": 340, "percent_of_heat": 1.6}, {"branch": 3, "at": "q = (0, 0, 1/9)", "equivalent_wavevectors": 2, "frequency_cm-1": 24, "speed_km_per_s": 4.1, "lifetime_ps": 63, "percent_of_heat": 1.5}, {"branch": 2, "at": "q = (1/5, 1/11, −1/9)", "equivalent_wavevectors": 4, "frequency_cm-1": 16, "speed_km_per_s": 2.1, "lifetime_ps": 120, "percent_of_heat": 1.3}], "heat_capacity_weighted_anharmonic_linewidth_percent_of_frequency": 0.97, "cubic_forces_at_classical_thermal_displacements_percent_of_harmonic": 18, "four_phonon_percent_of_heat_carrying_phonons_scattering": 13, "tunnelling_percent_of_conductivity": 1}, "structure": {"cell": {"a": 11.7, "b": 6.903, "c": 7.631, "beta": 121.27}, "sites": [["Ga", "4a", 0, 0.0535, 0], ["Ga", "4a", 0.1623, 0.386, 0.5061], ["Te", "4a", 0.0105, 0.4183, 0.1072], ["Se", "4a", 0.3606, 0.412, 0.1233], ["S", "4a", 0.1977, 0.0896, 0.6377]], "relaxed_in": "r²SCAN+rVV10", "starting_structure": "a calculated one from the Open Quantum Materials Database"}, "ground_state": {"method": "r²SCAN+rVV10", "program": "dft", "energy_above_hull_meV_per_atom": 37, "magnetic_order": "none"}, "notes_on_the_results": {"notes": ["The direction of the lowest principal value lies along b.", "The conductivity would be 18% higher without four-phonon scattering, and 1% lower in the relaxation-time approximation.", "Our own correction for the longest sound waves, which phono3py's mesh samples poorly, gives 12% of the conductivity.", "By the fitted force constants, the lowest optical mode at Γ is 51 cm⁻¹, moving the atoms mostly along b, with 38% of its kinetic energy on Ga (21% on Ga1 and 17% on Ga2), 32% on Te, 17% on S and 13% on Se; and the lowest mode of the waves that double the cell, at q = (1/2, 1/2, 0), is 38 cm⁻¹, with 37% of its kinetic energy on Ga (20% on Ga2 and 17% on Ga1), 32% on Te and 24% on Se. Under 40 cm⁻¹ the fit can be off by tens of cm⁻¹, and can hide a weak instability. A mode can be low because its atoms are heavy, so these shares needn't show which atom is held most loosely.", "A separate calculation of its harmonic spectrum, by frozen waves, found no imaginary mode at its own wavevectors."]}, "run_times": {"this_property": ["Drawing of randomly displaced supercells: 2 s on 4 vCPUs (AMD EPYC).", "r²SCAN+rVV10 single point, 146 runs: from 8 s (50 atoms, 6 k-points) to 33 s (50 atoms, 18 k-points) on 16 vCPUs, summing to 34 min.", "r²SCAN DFPT permittivity and Born charges with their ground state (10 atoms, 60 k-points, further k-points of its own for the field's response): 32 s on 16 vCPUs (AMD EPYC).", "phono3py and FourPhonon, phonon Boltzmann transport with three-phonon scattering and randomly sampled four-phonon processes, after a fit of force constants to given forces (10 atoms, 990 three-phonon q-points): 7.0 min on 16 vCPUs (AMD EPYC).", "Together these used 11 vCPU-hours."]}}